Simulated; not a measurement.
{"formula": "(NH4)2TiF5", "space_group": "Pnma", "property": "band gap and magnetic moments under pressure", "method": {"name": "r²SCAN+U+rVV10 (U = 1.4 eV on Ti), from cells of slightly less and more volume with the shape and atoms relaxed, at 0 K", "program": "dft", "known_error": "In our tests of r²SCAN on nine mostly stiff crystals without moments, the gap's dE/d ln V was on average 1.0 eV from the measured one and its dE/dP 7 meV per GPa, though a soft crystal's error per GPa can be many times that, and those tests say nothing of a magnet's slopes."}, "notes": ["Its molecules, chains or layers are only weakly bound to one another, so the modulus, and any slope per GPa, is rough.", "The remaining notes are on the crystal's structure and ground state.", "r²SCAN+U+rVV10 can choose the wrong magnetic order, or give one to a crystal that really has none.", "A U can give moments to a compound with one d electron that really has none, as it does the metal SrVO₃, and VO₂, whose ions really pair."], "caution": "Some of these results are doubtful; see the notes after them.", "values": {"gap_slope_with_pressure_meV_per_GPa": -7.5, "gap_slope_with_log_volume_eV": 0.31, "least_direct_gap_slope_with_log_volume_eV": 0.31, "log_moment_slope_with_log_volume": 0.02, "hydrostatic_bulk_modulus_GPa": 40.9}, "structure": {"cell": {"a": 6.081, "b": 7.645, "c": 11.296}, "sites": [["N", "4c", 0.0147, 0.25, 0.3585], ["N", "4c", 0.4498, 0.25, 0.796], ["H", "4c", 0.073, 0.25, 0.6415], ["H", "4c", 0.304, 0.25, 0.841], ["H", "4c", 0.3868, 0.25, 0.0829], ["H", "4c", 0.4552, 0.25, 0.2263], ["H", "8d", 0.0335, 0.6385, 0.2454], ["H", "8d", 0.1117, 0.1419, 0.3708], ["Ti", "4a", 0, 0, 0], ["F", "4c", 0.1204, 0.25, 0.9836], ["F", "8d", 0.1129, 0.5338, 0.8346], ["F", "8d", 0.2223, 0.0637, 0.5612]], "relaxed_in": "r²SCAN+U+rVV10 (U = 1.4 eV on Ti)", "starting_structure": "a measured one from the Crystallography Open Database"}, "ground_state": {"method": "r²SCAN+U+rVV10", "program": "dft", "energy_above_hull_meV_per_atom": 0, "band_gap_eV": 2.08, "magnetic_order": "ferromagnetic", "kind_of_order_is_decided_in_this_method": false}, "notes_on_the_results": {"notes": ["With 2% less and more volume (steps of 0.02 in ln V), and the shape and atoms relaxed, in the same magnetic order, the pressure changes by +0.87 and −0.77 GPa, which is a bulk modulus of 40.9 GPa. Each 1% of volume changes a by 0.47%, b by 0.17% and c by 0.36%.", "The r²SCAN+U+rVV10 gap changes by −7 meV when squeezed and by +5 meV when stretched, so dE/d ln V is 0.31 eV and dE/dP is −7.5 meV per GPa.", "The gap stays direct, so the least direct gap has nearly the same slope.", "The integral of the spin density's size, which is 0.07 μB per atom, changes by −0.03% when squeezed and by +0.03% when stretched, so d ln m/d ln V is 0.02. The net moment doesn't change.", "A small strain leads to a lower energy, so the structure may be unstable, and these results are for it with its symmetry kept.", "A slope of under 1 eV in the volume is within the method's error, so even its sign is unsure.", "The remaining notes are on the crystal's structure and ground state.", "The magnetic order is undecided, since the lowest states are too close to rank with confidence."]}, "run_times": {"this_property": ["r²SCAN+U+rVV10 relaxation in a fixed cell, 6 runs (64 atoms, 90 k-points, spin-polarised): from 24 s (1 step) to 1.8 min (6 steps) on 16 vCPUs (AMD EPYC), summing to 7.0 min.", "r²SCAN+U+rVV10 single point with band energies, 3 runs (64 atoms, 90 k-points, bands at 34 k-points, spin-polarised): 44 to 54 s each on 16 vCPUs (AMD EPYC), summing to 2.4 min.", "Together these used 2.5 vCPU-hours."]}}